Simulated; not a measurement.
{"formula": "RaYCuSe3", "space_group": "Cmcm", "property": "relaxed structure and formation energy", "method": {"name": "r²SCAN+rVV10", "program": "dft", "known_error": "On compounds with a large volume per atom in our tests, it missed measured formation enthalpies by 0.06 eV per atom and volumes by 1.7% on average."}, "notes": ["A learned potential took the relaxation's first steps, and DFT finished it. No distortion of lower symmetry was looked for, except any that an order of spins or orbitals brings, so the crystal may be unstable against one.", "The values with spin–orbit coupling rest on a further run, with no atom moved. All the others leave it out.", "The hull is built from a list of measured and predicted phases of these elements, in the same method. Most of those were relaxed by a learned potential and then loosely by DFT, which in a few left the potential's cell as it was.", "In our tests the cohesive energies of 22 transition metals missed by 0.4 eV per atom on average, and a compound carries its elements' errors in proportion.", "A label such as Se1 counts that element's sites, in the structure's order.", "The formation energy is relative to bcc Ra, hcp Y (ferromagnetic in r²SCAN+rVV10, unlike the real metal; the moments lower that metal by about 40 meV per Y atom), fcc Cu and trigonal Se.", "Our list of phases has no other structure of this formula, so none was compared.", "Nearly all the compounds of Ra from which the hull is built are copies of like elements' compounds, so a missing competing phase is likelier than usual.", "Radium has no stable isotope, so this crystal is radioactive.", "r²SCAN+rVV10 puts Cu's and Ag's filled d levels too high, so such a compound's gap is typically 0.6 to 1.1 eV too narrow, and can close."], "structure": {"cell": {"a": 4.181, "b": 14.224, "c": 10.633}, "sites": [["Ra", "4c", 0, 0.2555, 0.25], ["Y", "4a", 0, 0, 0], ["Cu", "4c", 0, 0.5346, 0.25], ["Se", "4c", 0, 0.9369, 0.25], ["Se", "8f", 0, 0.3679, 0.5594]], "relaxed_in": "r²SCAN+rVV10", "before_relaxation": {"source": "a guess, made by putting other elements into another crystal's structure, with its cell estimated from like compounds, by learned potentials and a fit to DFT's volumes", "space_group": "Cmcm", "cell": {"a": 4.225, "b": 14.285, "c": 10.751}, "sites": [["Ra", "4c", 0, 0.2536, 0.25], ["Y", "4a", 0, 0, 0], ["Cu", "4c", 0, 0.5337, 0.25], ["Se", "4c", 0, 0.9408, 0.25], ["Se", "8f", 0, 0.3694, 0.559]]}}, "values": {"formation_energy_eV_per_atom": -1.819, "energy_above_hull_meV_per_atom": 0, "cohesive_energy_eV_per_atom": 4.86, "band_gap_eV": 1.25, "gap_is_direct": false, "least_direct_gap_eV": 1.46, "density_g_per_cm3": 6.46, "volume_Å3_per_atom": 26.35, "magnetic_order": "none", "formation_energy_with_spin_orbit_eV_per_atom": -1.817, "band_gap_with_spin_orbit_eV": 1.19, "least_direct_gap_with_spin_orbit_eV": 1.44, "dimensions_of_bonding": 3, "is_polar": false, "nearest_neighbours_Å": {"Cu–Se": 2.46, "Y–Se": 2.81, "Ra–Se": 3.32}, "neighbours": {"Ra": "8 Se (2 at 3.32, 4 at 3.40 and 2 at 3.66 Å)", "Y": "6 Se (2 at 2.81 and 4 at 2.88 Å) [YSe₆ octahedron, angles 87 to 93°]", "Cu": "4 Se (2 at 2.46 and 2 at 2.51 Å) [CuSe₄ tetrahedron]", "Se1": "2 Cu at 2.51 Å (113° apart), 2 Y at 2.81 Å and 2 Ra at 3.32 Å", "Se2": "1 Cu at 2.46 Å, 2 Y at 2.88 Å and 3 Ra (2 at 3.40 and 1 at 3.66 Å)"}, "shortest_distances_of_other_pairs_Å": {"Y–Cu": 3.42, "Ra–Cu": 3.77}, "lowest_mixture_of_other_formulas": [{"formula": "RaY2Se4", "space_group": "Pnma", "share_of_atoms": 0.583, "formation_energy_eV_per_atom": -2.287, "structure_is_by_analogy": true}, {"formula": "RaCu3Se3", "space_group": "Pm-3n", "share_of_atoms": 0.292, "formation_energy_eV_per_atom": -0.807, "structure_is_by_analogy": true}, {"formula": "RaSe", "space_group": "Fm-3m", "share_of_atoms": 0.083, "formation_energy_eV_per_atom": -2.251, "structure_is_by_analogy": true}, {"formula": "Cu", "share_of_atoms": 0.042}], "energy_above_that_mixture_meV_per_atom": -62}, "notes_on_the_results": {"notes": ["Through its 8 Se, Ra shares faces with 2 Ra, edges with 4 Ra, 6 Y and 3 Cu, and corners with 4 Y and 4 Cu. Through its 6 Se, Y shares edges with 6 Ra, 2 Y and 4 Cu, and corners with 4 Ra and 2 Y (Y–Se–Y 143°). Through its 4 Se, Cu shares edges with 3 Ra and 4 Y, and corners with 4 Ra and 2 Cu (Cu–Se–Cu 113°).", "The relaxed crystal is itself among the listed phases, one built by analogy with a form of BaYCuSe₃.", "No moments survive from a start with parallel spins.", "The band gap is indirect, from Γ to the zone-boundary point k = (0, 1, 0). The least direct gap lies at the zone-boundary point k = (0, 1, 0). Here k is in the reciprocal axes of the conventional cell."]}, "run_times": {"relaxation_and_ground_state": ["The learned potential PET-MAD, first guess at the structure, which DFT may not use (12 atoms): 9 s on 4 vCPUs (Intel Xeon).", "r²SCAN+rVV10 single point, 3 runs (12 atoms): from 44 s (24 k-points) to 95 s (48 k-points, spin-polarised) on 4 vCPUs (Intel Xeon), summing to 3.3 min.", "r²SCAN+rVV10 relaxation (12 atoms, 48 k-points, 8 steps): 75 s on 16 vCPUs (Intel Xeon).", "r²SCAN+rVV10 single point with band energies (12 atoms, 48 k-points, bands at 52 k-points): 12 s on 16 vCPUs (AMD EPYC).", "r²SCAN+rVV10 single point with band energies (12 atoms, 48 k-points, bands at 8 k-points): 47 s on 4 vCPUs (Intel Xeon).", "r²SCAN+rVV10+SOC single point with band energies (12 atoms, 24 k-points, bands at 9 k-points): 94 s on 16 vCPUs (Intel Xeon).", "Together these used 65 vCPU-minutes."]}}